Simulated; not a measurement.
{"formula": "AgCdO2", "space_group": "C2/m", "property": "orbital make-up of the electronic states", "method": {"name": "r²SCAN, with Löwdin's projections of the states", "program": "our DFT code", "known_error": "In our tests on 61 crystals, our DFT code and VASP agreed within 0.05 eV on a centre and 1 point on a share nine times in ten, but another choice of orbitals often changes a share by 10 to 60% of itself, and typically moves a centre by 0.1 eV, or by 0.3 for an early metal's d and 0.7 for a metal's p."}, "notes": ["Our DFT code projects the states on free atoms' orbitals, made orthogonal by Löwdin's method, and our own script averages over energy, so counts and shares are approximate.", "A shell's centre is the mean energy of the middle 80% of its filled states, over all its element's atoms, and its marks are the means around their 10% and 90% points. Its count includes its share of the bonds, so a formally empty shell has one too.", "What a shell has below the lowest energy that is counted, as in the 2s bands of N, O and F, is left out, so its count can be short.", "In our tests against measurement (in arXiv:1505.05245 and arXiv:2007.11150), r²SCAN put the d states of Zn and Cd 1.6 to 3.2 eV too high.", "Energies are from the valence-band top, and states are counted down to −12 eV, or −17 for Cd 4d. A shell may have gaps between its marks, so its centre is a mean and needn't be a level. Weight in a distant band can pull a mark far out, and the centre too.", "The shares of the highest filled and the lowest empty state are means over any states that are degenerate with them. Those within 0.3 eV can differ, since a flatter band nearby can outweigh that state.", "The rest of the states lies in shells that aren't named, such as most elements' outer s, or in no orbital, as between the atoms. Most metals' empty p shells aren't projected on, so their neighbours' counts and shares take in part of that weight.", "The remaining notes are on the crystal's structure and ground state.", "The gap of an oxide of Zn, Cd, In or tetravalent Sn in r²SCAN is often half the real one."], "caution": "The crystal's structure or ground state is in some doubt; see the notes after the results.", "values": {"filled_shells": {"Ag 4d": {"electrons_per_atom": 9.4, "centre_eV": -3.88, "lower_mark_eV": -6.1, "upper_mark_eV": -1.9}, "Cd 4d": {"electrons_per_atom": 9.9, "centre_eV": -7.88, "lower_mark_eV": -8.3, "upper_mark_eV": -6.4}, "O 2p": {"electrons_per_atom": 5.1, "centre_eV": -3.54, "lower_mark_eV": -6.7, "upper_mark_eV": -1.5}}, "shares_within_0.3_eV_of_the_valence_band_top_percent": {"O 2p": 50, "Ag 4d": 39, "the rest": 11}, "shares_within_0.3_eV_of_the_conduction_band_bottom_percent": {"O 2p": 55, "Ag 4d": 38, "the rest": 6}, "shares_of_the_highest_filled_state_percent": {"O 2p": 48, "Ag 4d": 42, "the rest": 10}, "shares_of_the_lowest_empty_state_percent": {"O 2p": 55, "Ag 4d": 38, "the rest": 7}}, "structure": {"cell": {"a": 6.722, "b": 9.166, "c": 3.38, "beta": 92.21}, "sites": [["Ag", "2a", 0, 0, 0], ["Ag", "2b", 0, 0.5, 0], ["Cd", "4f", 0.25, 0.25, 0.5], ["O", "4g", 0, 0.2266, 0], ["O", "4i", 0.2499, 0, 0.3726]], "relaxed_in": "r²SCAN", "starting_structure": "a calculated one from the Materials Project"}, "ground_state": {"method": "r²SCAN", "program": "our DFT code", "energy_above_hull_meV_per_atom": 6, "magnetic_order": "none"}, "notes_on_the_results": {"notes": ["The remaining notes are on the crystal's structure and ground state.", "Only estimates put some other structures of this formula higher, so one may still be lower. They rest partly on a stored DFT result in our DFT code's r²SCAN, and partly on a structure that a learned potential relaxed, and DFT didn't."]}, "run_times": {"this_property": ["Our DFT code, r²SCAN single point with density of states (8 atoms, 539 k-points, 1,600-point k-mesh for the density of states): 26 s on 16 vCPUs (Intel Xeon)."]}}